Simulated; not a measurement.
{"formula": "MnInAlF6", "space_group": "P312", "property": "band gap", "method": {"name": "HSE06, without phonons or spin–orbit coupling", "program": "dft", "known_error": "We have no test on such salts of divalent manganese, and in our tests on ten ionic halides without moments, to which it gave 4 to 6 eV, HSE06 was 1.1 to 2.6 eV narrower than the measured band gap."}, "notes": ["The least direct gap is taken within one spin.", "HSE06's band edges were sought on its k-mesh, at points where the ground state's bands lie at or near their edges, and where its own levels pointed to a narrower gap. So a place that symmetry doesn't fix is usually taken from those bands, and is only rough.", "Excitations within a partly filled d shell can absorb light far below this gap.", "HSE06 with spin–orbit coupling isn't set up here for magnets.", "Spin–orbit coupling, which is left out, may change this gap.", "Coordinates of k are in the reciprocal axes of the conventional cell.", "The remaining notes are on the crystal's structure and ground state.", "r²SCAN+U can choose the wrong magnetic order, or give one to a crystal that really has none."], "caution": "The crystal's structure or ground state is in some doubt; see the notes after the results.", "structure": {"cell": {"a": 5.339, "c": 5.838}, "sites": [["Mn", "1a", 0, 0, 0], ["In", "1d", "1/3", "2/3", 0.5], ["Al", "1e", "2/3", "1/3", 0], ["F", "6l", 0.3758, 0.065, 0.8232]], "relaxed_in": "r²SCAN+U (U = 1.7 eV on Mn)", "starting_structure": "a calculated one from the Alexandria database"}, "values": {"band_gap_eV": 4.84, "gap_type": "between opposite spins", "valence_top_at": "near k = (0.33, 0.33, 0.23)", "conduction_bottom_at": "M", "least_direct_gap_eV": 5.08, "least_direct_gap_at": "M", "band_gap_with_spin_orbit_eV": null, "sizes_of_the_largest_moments_within_atomic_spheres_μB": {"Mn": 4.29}}, "ground_state": {"method": "r²SCAN+U", "program": "dft", "energy_above_hull_meV_per_atom": 50, "band_gap_eV": 4.0, "magnetic_order": "ferromagnetic", "kind_of_order_is_decided_in_this_method": false}, "notes_on_the_results": {"notes": ["The valence top is in the majority spin, and the conduction bottom in the other.", "The remaining notes are on the crystal's structure and ground state.", "The magnetic order is undecided, since the lowest states are too close to rank with confidence.", "The gap depends on the order: in r²SCAN+U and on the same k-points, another state, with opposed spins and no net moment, has a gap that is 0.12 eV wider."]}, "run_times": {"this_property": ["HSE06 single point with band energies (9 atoms, 4×4×4 k-mesh, bands at 2 k-points, spin-polarised): 39 s on 16 vCPUs (AMD EPYC)."]}}